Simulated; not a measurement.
{"formula": "MgHgP2O7", "space_group": "P-1", "property": "electric field gradients and quadrupole couplings", "method": {"name": "r²SCAN", "program": "dft", "known_error": "These runs use's own PAW data, which differ from the ground state's."}, "notes": ["The gradients are for atoms at rest. Vzz is the tensor's principal value of largest size. A coupling is the size of eQVzz/h, for the isotope's tabulated quadrupole moment Q (Stone, IAEA, INDC(NDS)-0833, 2021). A site's number counts its element's sites in the structure's order.", "Spin–orbit coupling is left out, which can move the gradients at and beside Hg. In our tests it moved some heavy elements' by next to nothing, and Bi's in Bi₂Se₃ by over half.", "We haven't compared a gradient at Hg with measurement, so the known error doesn't cover it.", "The remaining notes are on the crystal's structure and ground state.", "The gap in r²SCAN is typically 20 to 30% too narrow, by our tests."], "structure": {"cell": {"a": 5.483, "b": 6.582, "c": 7.457, "alpha": 79.63, "beta": 84.19, "gamma": 73.57}, "sites": [["Mg", "2i", 0.1634, 0.349, 0.3594], ["Hg", "2i", 0.2264, 0.8589, 0.8222], ["P", "2i", 0.2934, 0.3262, 0.9156], ["P", "2i", 0.2949, 0.8031, 0.3811], ["O", "2i", 0.118, 0.6565, 0.4221], ["O", "2i", 0.1497, 0.5387, 0.8088], ["O", "2i", 0.1467, 0.1595, 0.9259], ["O", "2i", 0.1503, 0.0396, 0.3428], ["O", "2i", 0.3646, 0.3456, 0.1033], ["O", "2i", 0.436, 0.7544, 0.187], ["O", "2i", 0.4925, 0.7609, 0.521]], "relaxed_in": "r²SCAN", "starting_structure": "a guess, made by putting other elements into another crystal's structure, and relaxing or resizing it with learned potentials"}, "values": {"sites": {"Mg": {"Vzz_1e21_V_per_m2": 0.49, "asymmetry": 0.49, "isotope": "25Mg", "quadrupole_coupling_size_MHz": 2.37, "highest_NQR_line_MHz": 0.683}, "Hg": {"Vzz_1e21_V_per_m2": 31.3, "asymmetry": 0.53, "Vzz_axis": "at 84° to its shortest bond (to O)", "isotope": "201Hg", "quadrupole_coupling_size_MHz": 293, "highest_NQR_line_MHz": 153}, "P1": {"Vzz_1e21_V_per_m2": 5.62, "asymmetry": 0.1}, "P2": {"Vzz_1e21_V_per_m2": 6.5, "asymmetry": 0.04}, "O1": {"Vzz_1e21_V_per_m2": 9.43, "asymmetry": 0.4, "isotope": "17O", "quadrupole_coupling_size_MHz": 5.84, "highest_NQR_line_MHz": 1.7}, "O2": {"Vzz_1e21_V_per_m2": 8.96, "asymmetry": 0.57, "isotope": "17O", "quadrupole_coupling_size_MHz": 5.54, "highest_NQR_line_MHz": 1.58}, "O3": {"Vzz_1e21_V_per_m2": 10.0, "asymmetry": 0.79, "isotope": "17O", "quadrupole_coupling_size_MHz": 6.2, "highest_NQR_line_MHz": 1.7}, "O4": {"Vzz_1e21_V_per_m2": 9.04, "asymmetry": 0.64, "isotope": "17O", "quadrupole_coupling_size_MHz": 5.59, "highest_NQR_line_MHz": 1.57}, "O5": {"Vzz_1e21_V_per_m2": 8.91, "asymmetry": 0.7, "isotope": "17O", "quadrupole_coupling_size_MHz": 5.51, "highest_NQR_line_MHz": 1.53}, "O6": {"Vzz_1e21_V_per_m2": 13.9, "asymmetry": 0.29, "isotope": "17O", "quadrupole_coupling_size_MHz": 8.59, "highest_NQR_line_MHz": 2.53}, "O7": {"Vzz_1e21_V_per_m2": 8.49, "asymmetry": 0.65, "isotope": "17O", "quadrupole_coupling_size_MHz": 5.26, "highest_NQR_line_MHz": 1.47}}}, "ground_state": {"method": "r²SCAN", "program": "dft", "energy_above_hull_meV_per_atom": 0, "magnetic_order": "none"}, "run_times": {"this_property": ["r²SCAN single point with electric field gradients (22 atoms, 160 k-points): 50 s on 4 vCPUs (Intel Xeon)."]}}